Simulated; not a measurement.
{"formula": "Ba3TiO5", "space_group": "I4/mcm", "property": "core-level binding energy in X-ray photoemission", "of": {"line": "O 1s"}, "method": {"name": "HSE06 without the valence electrons' spin–orbit coupling, with a core electron taken out of one atom in a supercell of 72 atoms, and the valence electrons relaxed (ΔSCF)", "program": "dft", "known_error": "In our tests without moments, this calculation in HSE06 missed 25 measured lines of B to Ti by 0.45 eV on average, mostly on the low side."}, "notes": ["The hole leaves the supercell charged. The DFT code adds 0.48 eV for its periodic images, with the electrons' permittivity of 3.9 that it gives in r²SCAN.", "Counted from the valence band's top, an energy tells as much of that top as of the atom's charge, and a spectrum that is counted from the Fermi level would lie higher.", "The sites of O are numbered as the structure lists them, and a value without a site is the mean over its atoms.", "The energies are the calculation's own, with no measured line to set their scale. In the supercell, the DFT code's search for a lower state of the electrons was off. Satellites, vibrations and surfaces are left out.", "The remaining notes are on the crystal's structure and ground state.", "In a wide-gap oxide of Ti, V, Nb, Ta, Mo or W, the gap in r²SCAN is typically 0 to 15% below the measured edge of absorption, by our tests."], "structure": {"cell": {"a": 7.31, "c": 11.895}, "sites": [["Ba", "4a", 0, 0, 0.25], ["Ba", "8h", 0.1799, 0.6799, 0], ["Ti", "4b", 0, 0.5, 0.25], ["O", "4c", 0, 0, 0], ["O", "16l", 0.1391, 0.6391, 0.3427]], "relaxed_in": "r²SCAN", "starting_structure": "a calculated one from the Materials Project"}, "values": {"binding_energy_from_the_valence_band_top_eV": 527.05, "binding_energy_from_the_valence_band_top_by_site_eV": {"O1": 525.5, "O2": 527.44}, "counted_from": "the valence band's top"}, "ground_state": {"method": "r²SCAN", "program": "dft", "energy_above_hull_meV_per_atom": 0, "magnetic_order": "none"}, "notes_on_the_results": {"notes": ["The same calculation in plain r²SCAN gives a mean of 528.45 eV. Part of that difference is the core's own, and alike in all of the element's crystals."]}, "run_times": {"this_property": ["HSE06 single point (18 atoms, 16 k-points): 15 s on 16 vCPUs (AMD EPYC).", "r²SCAN DFPT permittivity and Born charges with their ground state (18 atoms, 32 k-points, further k-points of its own for the field's response): 16 s on 16 vCPUs (AMD EPYC).", "pydefect, image-charge correction: 1 s on 4 vCPUs (Intel Xeon).", "HSE06 ΔSCF core-level binding energy from a ground state and a spin-polarised core-hole run, 2 runs (72 atoms, 4 k-points): 26 min each on 32 vCPUs (AMD EPYC).", "r²SCAN single point (18 atoms, 16 k-points): 6 s on 4 vCPUs (AMD EPYC).", "r²SCAN ΔSCF core-level binding energy from a ground state and a spin-polarised core-hole run, 2 runs (72 atoms, 4 k-points): 56 to 64 s each on 16 vCPUs.", "Together these used 28 vCPU-hours."]}}